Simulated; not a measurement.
{"formula": "IrPdZnGa", "space_group": "P4mm", "property": "plasma frequency and Fermi velocity", "method": {"name": "r²SCAN", "program": "The DFT code and BoltzTraP2 26.3.1", "known_error": "In our tests on 28 metals, its plasma frequencies missed the measured ones by 13% in the median and were mostly too high, most of all in the magnets Fe and FeSn, at 1.7 and 2.6 times the measured."}, "notes": ["BoltzTraP2 interpolated the bands from 324 irreducible k-points. The sums over the Fermi surface are at 300 K, without spin–orbit coupling. The plasma frequency is Drude's, unscreened. All electrons are taken to have one mean free path λ, which isn't calculated. Correlations that make electrons heavier are left out."], "values": {"plasma_frequency_eV": 5.64, "rms_fermi_velocity_1e5_m_per_s": 8.6, "resistivity_times_mean_free_path_1e-16_ohm_m2": 14.4, "lowest_plasma_frequency_eV": 4.96, "highest_plasma_frequency_eV": 5.95, "resistivity_times_mean_free_path_along_best_axis_1e-16_ohm_m2": 12.9, "resistivity_times_mean_free_path_along_worst_axis_1e-16_ohm_m2": 18.9}, "structure": {"cell": {"a": 3.037, "c": 6.015}, "sites": [["Ir", "1a", 0, 0, 0], ["Pd", "1a", 0, 0, 0.4902], ["Zn", "1b", 0.5, 0.5, 0.7455], ["Ga", "1b", 0.5, 0.5, 0.2363]], "relaxed_in": "r²SCAN", "starting_structure": "a calculated one from the Alexandria database"}, "ground_state": {"method": "r²SCAN", "program": "dft", "energy_above_hull_meV_per_atom": 24, "magnetic_order": "none"}, "notes_on_the_results": {"notes": ["The plasma frequency is 5.95 eV in the ab plane and 4.96 along c, with a root mean square of 5.64. On their own k-mesh, these sums have 0.23 states per eV and atom at the Fermi level.", "The resistivity times λ is 12.9 × 10⁻¹⁶ Ω m² in the ab plane and 18.9 along c, with a harmonic mean of 14.4."]}, "run_times": {"this_property": ["r²SCAN single point with band energies, 3 runs (4 atoms, 810 k-points): from 12 s (bands at 135 k-points) to 15 s (bands at 320 k-points) on 4 vCPUs (AMD EPYC), summing to 42 s.", "BoltzTraP2, band interpolation and Boltzmann transport, 2 runs (4 atoms, 4 bands): 15 s (135 irreducible k-points) and 19 s (324 irreducible k-points) on 4 vCPUs (AMD EPYC).", "Together these used 5.1 vCPU-minutes."]}}